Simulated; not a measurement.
{"formula": "AgMg2AlS4", "space_group": "I-42m", "property": "barrier to an ion's migration", "of": {"ion": "Ag", "charge": 1, "mechanism": "vacancy", "path": "the easiest"}, "method": {"name": "HSE06 in a supercell, on paths from nudged elastic bands in the learned potential PET-MAD", "program": "The DFT code, with UPET 0.3.1 and ASE 3.30 for the paths", "known_error": "In our tests on 21 barriers of charged defects in insulators, nearly all of them vacancies, HSE06 missed the measured one by 0.16 eV on average and was too low in 17, where r²SCAN missed by 0.13 eV."}, "notes": ["The barrier is the least energy, above the lowest form of one isolated vacancy, at which the hops that were found join into an endless path. The energy to make the vacancy, its binding to other defects, and zero-point motion are left out.", "The supercell has 64 atoms and repeats every 11.4 Å, with the crystal's lattice held. The vacancy is made by removing Ag⁺, against a uniform background charge, so no polaron goes with it. The lattice is r²SCAN's, and HSE06's own could give another barrier. The potential has no notion of charge, so its own energies may be those of another charge.", "The potential's own figures, the neighbours at the saddle and the size corrections come from structures that the learned potential PET-MAD relaxed and DFT didn't. The potential was trained on r²SCAN, and has no notion of charge.", "Each energy has its own size correction, for the strain between the defect and its periodic copies, which the potential finds in a cell of 320 atoms. By a sum over point charges, the charge's interaction with its copies makes the barrier too high by about 0.6 eV divided by the static permittivity, which wasn't calculated.", "HSE06 samples the supercell's whole zone with one special k-point.", "The search follows a limited number of forms and hops, and can miss a lower path.", "Fixed settings of the search for hops, unless a run says otherwise: BFGS relaxes the defect's forms to 0.015 eV/Å or for 150 steps, whichever comes first. Each hop is first relaxed halfway along, in up to 5 of the roomiest ways past the atoms in between. Only hops that may bear on a barrier, and a few more, get a band, by one of those ways. Another way gets one only if its middle lies below that band's top, so a lower way can be missed. A band starts with 5 to 9 images between its ends, and has springs of 1 eV/Å² and the improved tangent. FIRE moves it to 0.3 eV/Å or for 25 steps, and then, with its top image climbing and looser limits for the others, to 0.04 eV/Å or for 80 steps. A band that passes a resting place is split there. A top image that hasn't settled is then moved on its own, by BFGS. A hop is given up if its ends relax to other places, if over 0.12 eV/Å is left on its top image, or if an atom jumps over 2.2 Å between images. In a larger cell BFGS relaxes each form and saddle to 0.01 eV/Å or for 110 steps, with a saddle kept from moving along its unstable mode, or along its band if none is found. It counts as lost there if its fastest atom's distance to one of its 4 nearest neighbours changes by over 0.3 Å. Any band still running 120 minutes into the search is stopped, and so is any relaxation at 180 minutes.", "Fixed settings of the denser bands in PET-MAD: up to 12 hops that still have no saddle, and may decide the easiest path or the barrier that was asked for, get such bands from two starts, and keep the lower. Those have 7 to 35 images between their ends, whatever number the run has set, and springs of 5 eV/Å². FIRE moves them whole for up to 250 steps, and only then do their top images climb, by BFGS. They are given up 220 minutes into the search, and in this potential the search's other two limits on time are 180 minutes longer than usual.", "Fixed settings of DFT's correction of a hop: it takes up to 10 quasi-Newton steps, which start from the potential's force constants and move no atom over 0.2 Å. They end once the next is predicted to change the energy by under 0.02 eV, or 0.06 after the last that is allowed, and that change is added. A saddle whose first forces reach 0.15 eV/Å (rms) is also tested by a step off it, if any step is left. HSE06 takes its own such steps after the semilocal functional's, from that one's geometry and force constants wherever it has settled the cell.", "The remaining notes are on the crystal's structure and ground state.", "r²SCAN puts Cu's and Ag's filled d levels too high, so such a compound's gap is typically 0.6 to 1.1 eV too narrow, and can close."], "caution": "Some of these results are doubtful; see the notes after them.", "values": {"barrier_eV": 1.34, "path_crosses_the_crystal": "in the ab plane", "hops_calculated_in_DFT": [{"between": "two Ag sites", "length_Å": 5.72, "direction": "along a", "saddle_above_the_lowest_form_eV": 1.34}], "neighbours_of_the_moving_ion": {"at_the_limiting_saddle": "4 S at 2.51 Å and 2 Mg at 2.84 Å", "nearest_other_atom_there": "Al at 2.98 Å", "nearest_S_there_had_they_not_moved": "2.42 Å", "nearest_S_when_it_is_on_its_lattice_site": "4 at 2.58 Å"}, "size_correction_in_the_barrier_eV": -0.09, "by_the_learned_potential_alone": {"barrier_eV": 1.38, "energies_along_the_limiting_hop_without_size_correction_eV": [0.0, 0.18, 0.58, 1.01, 1.35, 1.47, 1.37, 1.03, 0.6, 0.19, 0.0], "limiting_hop_bows_by_Å": 0.0}}, "structure": {"cell": {"a": 5.718, "c": 10.754}, "sites": [["Ag", "2a", 0, 0, 0], ["Mg", "4d", 0, 0.5, 0.25], ["Al", "2b", 0, 0, 0.5], ["S", "8i", 0.2264, 0.2264, 0.3772]], "relaxed_in": "r²SCAN", "starting_structure": "a calculated one, made by putting other elements into a structure from the Materials Project or the Crystallography Open Database and relaxing it with the learned potential PET-OMat"}, "ground_state": {"method": "r²SCAN", "program": "dft", "energy_above_hull_meV_per_atom": 9, "magnetic_order": "none"}, "notes_on_the_results": {"notes": ["For the vacancy and the saddle, DFT's energy is that of a structure which the potential relaxed and DFT didn't, since DFT's forces on it were already small.", "For comparison, r²SCAN by the DFT code puts the limiting saddle 1.35 eV above the same form of the vacancy, with the same correction for the cell's size, where HSE06 has 1.34. r²SCAN's forces were already small for the vacancy and the saddle, which it left as the potential had relaxed them.", "On the vacancy and the saddle as the potential had relaxed them, HSE06 found forces of 0.04 and 0.04 eV/Å (rms), for which the change from relaxing, under 0.02 eV, was only estimated.", "Of 3 candidate hops, the potential has a finished band for each. With no correction for the cell's size, it has the limiting hop's top at 1.47 eV. The lowest hops that this calculation left to the potential are one of 8.09 Å along ⟨110⟩, with its top at 2.06 eV by a path that bows 2.6 Å; one of 6.73 Å along ⟨111⟩, at 2.34 eV.", "HSE06's barrier was sought only for the easiest path. In the semilocal functional, the easiest path takes 1.35 eV, and joining hops into one network in all three directions takes 2.29 eV, by a calculation that rests partly on structures which only the potential relaxed.", "In the supercell the potential has 1.47 eV for the saddle that limits its own easiest path, and on the same structures, with no atom moved, a second potential, PET-OMat, has 1.38 eV."]}, "run_times": {"this_property": ["HSE06 single point, 3 runs: from 12 s (8 atoms, 32 k-points) to 68 s (63 atoms, 1 k-point, charged cell) on 16 vCPUs (AMD EPYC), summing to 2.2 min.", "r²SCAN single point, 3 runs: from 5 s (8 atoms, 32 k-points) to 19 s (63 atoms, 1 k-point, charged cell) on 4 vCPUs (AMD EPYC), summing to 41 s.", "The learned potential PET-MAD, relaxations and nudged elastic bands for a vacancy's hops, then single points of the smaller cell in PET-OMat (63 atoms, at least 3 paths, minima and saddles relaxed again with 319 atoms): 13 min on 16 vCPUs (Intel Xeon).", "The learned potential PET-MAD, finite-difference Hessian to precondition DFT's steps, 2 runs (63 atoms): 74 to 75 s each on 4 vCPUs (AMD EPYC).", "Together these used 4.3 vCPU-hours."]}}